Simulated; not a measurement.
{"formula": "Cd4TeSe3", "space_group": "P-43m", "property": "point defect", "of": {"defect": "Li on Cd's site"}, "method": {"name": "r²SCAN+rVV10 supercell at one k-point, searched from several starting structures in PBEsol, corrected for its size, and set against HSE06's band edges, with the energies of the states that are stable or nearly so from a larger supercell of 96 atoms", "program": "VASP 6.6.1, with our DFT code for the band edges and the permittivity, and pydefect 0.10.1 for the correction", "known_error": "Twenty-four acceptors' levels were 0.26 eV from measured ones on average, and mostly too deep, and localised holes were up to 0.8 eV too deep; formation energies were 0.5 eV off for Schottky and Frenkel pairs, nearly all in halides, and a like calculation of neutral oxygen vacancies was 0.8 eV off; those tests had no larger supercell, with which 21 acceptors' error fell from 0.22 to 0.16 eV."}, "notes": ["Charges from +1 to −1 were calculated, in a supercell of 48 atoms whose images lie 10.7 Å apart. There, at one mean-value k-point, away from Γ, VASP relaxed eleven defect structures with PBEsol, and then, with r²SCAN+rVV10, the best at each charge that the defect held. A relaxation stops, often at its first step in the second functional, once it is predicted to gain under 4 meV more in the first or 8 meV in the second, and that gain is counted. One that runs out of steps may have up to 50 meV left. The size correction (after Kumagai and Oba) uses a static permittivity of 10.2.", "The remaining notes are on the crystal's structure and ground state.", "Without spin–orbit coupling, a narrow gap in r²SCAN+rVV10 of a compound of Sb, Te, Hg or Tl can be too wide as well as too narrow.", "With spin–orbit coupling a gap in r²SCAN+rVV10 is usually too narrow, so it needn't be nearer the real one than the gap without."], "caution": "Some of these results are doubtful; see the notes after them.", "structure": {"cell": {"a": 6.206}, "sites": [["Cd", "4e", 0.2589, 0.2589, 0.2589], ["Te", "1a", 0, 0, 0], ["Se", "3c", 0, 0.5, 0.5]], "relaxed_in": "r²SCAN+rVV10", "starting_structure": "an ordered model of a disordered alloy, made by putting other elements into a structure from the Materials Project or the Crystallography Open Database and relaxing it with the learned potential PET-OMat"}, "values": {"host_band_gap_eV": 1.4, "stable_charges": [0, -1], "further_charges_may_be_stable": true, "transition_levels": [{"charges": "0/-1", "above_valence_band_eV": 0.2, "below_conduction_band_eV": 1.2}], "formation_energy_with_fermi_level_at_valence_band_top_eV": {"+1": 1.16, "0": 1.04, "-1": 1.24}, "formation_energy_with_fermi_level_in_mid_gap_eV": 0.54, "growth_for_these_energies": {"favours_the_defect": "most", "chemical_potentials_from_elements_at_0_K_eV": {"Li": -1.92, "Cd": -1.03}, "in_equilibrium_with": ["the phases into which the crystal would decompose, in its place", "elemental Te", "solid CdSe from the Materials Project", "solid Li₂Se from the Materials Project"]}, "unpaired_electrons": {"0": 1, "-1": 0}}, "ground_state": {"method": "r²SCAN+rVV10", "program": "our DFT code", "energy_above_hull_meV_per_atom": 11, "magnetic_order": "none"}, "notes_on_the_results": {"notes": ["Aligned by the mean electrostatic potential, HSE06's valence-band top lies 0.25 eV below r²SCAN+rVV10's, and its conduction-band bottom 0.23 eV above r²SCAN+rVV10's, whose gap is 0.92 eV with the supercell's settings. These values leave out spin–orbit coupling, which narrows the ground state's gap by 0.16 eV. Unless it is said below, a deep level stays put while those edges move, so its depth changes by that edge's shift.", "With r²SCAN+rVV10, VASP also relaxed the states that are stable or nearly so in a larger supercell, of 96 atoms whose images lie 15.2 Å apart, and corrected them likewise. That changed their energies by −0.06 eV at +1, −0.03 eV at 0 with the hole trapped and −0.03 eV at −1. The results include those changes, while the structures, the relaxation that follows a capture and any other state's energy are the first cell's. Counting from the valence-band top, the first cell alone gave (0/−1) at 0.20 eV.", "At the level (0/−1) the hole is localised on a single Te (one with 3 Cd and 1 Li neighbours). Its energy is taken from the orbital that it empties, in the distorted cell with that orbital filled, since r²SCAN would spread it out, and moves with the valence-band top from r²SCAN to HSE06. It isn't known whether the defect can turn positive, since no starting structure put a second hole into the first one's distortion.", "At a charge of −1, it has 3 Se at 2.55 Å and 1 Te at 2.70 Å, where Cd had 3 Se at 2.66 Å and 1 Te at 2.78 Å. At a charge of 0 the defect has the localised hole. 55% of its orbital is on one Te. The Te's bond to Li, of 2.70 Å, lengthens by 0.42 Å, and its 3 bonds to Cd, of 2.76 Å, lengthen by 0.07 Å. The Te moves 0.30 Å relative to those neighbours.", "At a charge of +1 it or the atoms near it can rearrange, but the best such structure that was found misses being stable by 0.13 eV where it comes nearest: it has 3 Se at 2.43 to 2.61 Å and 1 Te at 2.77 Å, where Cd had 3 Se at 2.66 Å and 1 Te at 2.78 Å, and lies 0.6 Å off the site, and one Se atom has moved 0.9 Å off its site.", "These energies put the crystal 11 meV per atom above its competing phases of other formulas, which is within the functional's error, so it is taken as level with them, which narrows the chemical potentials' range or fixes them.", "The following capture's numbers are only for information, and aren't settled, since the carrier is loosely trapped, and in GaN such a one's emission came out 0.8 eV too low. At a charge of 0 the defect can capture an electron from the conduction-band bottom, which frees 1.20 eV. The atoms then move, by 4.5 amu^½ Å in mass-weighted distance, and give 0.36 eV to phonons, so the emission peaks at 0.84 eV. Of that relaxation, 0.05 eV is the correction for the cell's size, mostly for the ions' polarisation beyond it. The motion and its forces are only those within the cell. By the forces that set off that motion, the phonons' mean energy is 21 meV, and so the Huang–Rhys factor is 17. That makes the band 0.21 eV wide at half its height in the cold, and 0.33 eV at 300 K. The two states' parabolas cross 0.50 eV up, which is the classical barrier to capture without light. Any error in HSE06's gap passes into these energies.", "With the Fermi level less than 0.16 eV below the conduction-band bottom its energy is below zero, so it would form until it had pushed the Fermi level back.", "At a charge of 0 the hole is no deeper than so loose a carrier can come out too deep, so it may not be localised at all. In GaN, two holes that spread as far over their neighbours as this one still came out about 0.2 eV too deep in the larger supercell. Only the nearest neighbours are listed, so longer bonds may be left out.", "Another form of this crystal is 3 meV per atom lower, so this one may be unstable to a distortion that this supercell can't hold."]}, "run_times": {"this_property": ["Our DFT code, r²SCAN single point, 2 runs (8 atoms): 8 s (54 k-points) and 12 s (256 k-points) on 4 vCPUs (AMD EPYC).", "Our DFT code, r²SCAN single point with band energies, 3 runs (8 atoms, 5×5×5 k-mesh): from 9 s (bands at 2 k-points) to 17 s (bands at 36 k-points) on 4 vCPUs (AMD EPYC), summing to 36 s.", "Our DFT code, HSE06 single point with band energies (8 atoms, 54 k-points, bands at 1 k-point): 26 s on 16 vCPUs (AMD EPYC).", "Our DFT code, r²SCAN DFPT Γ-point phonons, permittivity and Born charges with their ground state (8 atoms, 5×5×5 k-mesh, 7×7×7 k-mesh for the density and further k-points of its own for the field's response): 76 s on 16 vCPUs (AMD EPYC).", "pydefect, finite-size charge corrections, 19 runs: 2 to 5 s each on 4 vCPUs, summing to 50 s.", "Its runs, timed or not, include those on the perfect crystal, and any on an element, but not those behind its hull of competing phases."]}}